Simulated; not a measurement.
{"formula": "Ag2MgGeS4", "space_group": "I-4", "property": "infrared spectrum", "method": {"name": "r²SCAN, from the harmonic vibrations at Γ and the Born charges", "program": "dft", "known_error": "In our tests of r²SCAN on 200 measured infrared and Raman lines of 41 crystals, half of the frequencies were within 1.6% and nine in ten within 7%, soft ones worst, but no intensity was compared with a measurement."}, "notes": ["By symmetry, the optical modes are 3A, seen in Raman spectra alone; and 6B + 6E, seen in both Raman and infrared spectra.", "The lines are at their harmonic, transverse frequencies. Stability away from Γ wasn't calculated. Only some are described one by one, mostly the strongest. Intensities are areas, averaged over directions and for a mole of the formula as it's written. A relative one has the largest as 100. Brackets give the direction of the field that is absorbed. Only the main shares of the kinetic energy are given. A line with no motion named may still stretch bonds.", "The remaining notes are on the crystal's structure and ground state.", "r²SCAN puts Cu's and Ag's filled d levels too high, so such a compound's gap is typically 0.6 to 1.1 eV too narrow, and can close."], "caution": "Some of these results are doubtful; see the notes after them.", "structure": {"cell": {"a": 5.756, "c": 10.804}, "sites": [["Ag", "2a", 0, 0, 0], ["Ag", "2c", 0, 0.5, 0.25], ["Mg", "2b", 0, 0, 0.5], ["Ge", "2d", 0, 0.5, 0.75], ["S", "8g", 0.217, 0.269, 0.6314]], "relaxed_in": "r²SCAN", "starting_structure": "a calculated one, made by putting other elements into a structure from the Materials Project or the Crystallography Open Database and relaxing it with the learned potential PET-OMat"}, "values": {"infrared_active_lines": 12, "strongest_line_cm-1": 335, "its_intensity_km_per_mol": 706, "total_intensity_km_per_mol": 2222, "highest_polar_longitudinal_frequency_cm-1": 411, "lines": [{"frequency_cm-1": 31, "symmetry": "E (⊥ c)", "relative_intensity": 0, "raman_active": true, "kinetic_energy": "Ag 82%"}, {"frequency_cm-1": 100, "symmetry": "E (⊥ c)", "relative_intensity": 4, "raman_active": true, "kinetic_energy": "Ag 45%, S 22%, Ge 22%"}, {"frequency_cm-1": 169, "symmetry": "E (⊥ c)", "relative_intensity": 5, "raman_active": true, "kinetic_energy": "S 44%, Mg 24%, Ge 19%"}, {"frequency_cm-1": 218, "symmetry": "B (∥ c)", "relative_intensity": 26, "raman_active": true, "kinetic_energy": "S 75%, Mg 18%"}, {"frequency_cm-1": 220, "symmetry": "E (⊥ c)", "relative_intensity": 15, "raman_active": true, "kinetic_energy": "S 80%"}, {"frequency_cm-1": 335, "symmetry": "E (⊥ c)", "relative_intensity": 100, "raman_active": true, "kinetic_energy": "Mg 51%, S 39%"}, {"frequency_cm-1": 341, "symmetry": "B (∥ c)", "relative_intensity": 8, "raman_active": true, "kinetic_energy": "S 51%, Mg 41%"}, {"frequency_cm-1": 374, "symmetry": "B (∥ c)", "relative_intensity": 69, "raman_active": true, "kinetic_energy": "S 71%, Ge 23%", "motion": "stretches Ge–S"}, {"frequency_cm-1": 375, "symmetry": "E (⊥ c)", "relative_intensity": 85, "raman_active": true, "kinetic_energy": "S 72%, Ge 23%", "motion": "stretches Ge–S"}], "all_absorbing_lines_cm-1": [31, 55, 72, 100, 169, 213, 218, 220, 335, 341, 374, 375], "their_relative_intensities": [0, 0, 0, 4, 5, 1, 26, 15, 100, 8, 69, 85]}, "ground_state": {"method": "r²SCAN", "program": "dft", "energy_above_hull_meV_per_atom": 3, "magnetic_order": "none"}, "notes_on_the_results": {"notes": ["The second strongest line, at 375 cm⁻¹, is 85% as strong as the strongest, so a small error could make them change places.", "The Born charges, as means over directions and each element's atoms, are 1.03 for Ag, 2.05 for Mg, 2.96 for Ge and −1.77 for S."]}, "run_times": {"this_property": ["r²SCAN DFPT Γ-point phonons, permittivity and Born charges with their ground state (8 atoms, 75 k-points, 144-point k-mesh for the field's response in a reduced basis): 5.6 min on 16 vCPUs (AMD EPYC)."]}}